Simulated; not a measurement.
{"formula": "FeNb2Se4", "space_group": "C2/m", "property": "Bader charges", "method": {"name": "r²SCAN, with Bader's analysis of the density", "program": "our DFT code", "known_error": "In our tests on over 100 crystals, our DFT code's and VASP's mean charges of an element differed by 0.01 e in the median, and by about 0.3 e at most, in perchlorates, where our DFT code's match a calculation with all the electrons."}, "notes": ["Sites are numbered by element in the order of the structure's list, and are given only where an element's atoms differ by 0.05 e or more.", "A Bader charge is not an oxidation state: in a salt it's usually smaller, and in an alloy it also counts how the atoms share the space.", "Our own script averages the atoms' charges, and gives any maximum of the density on a bond between two like atoms of a non-metal or metalloid to those atoms.", "Electrons between the atoms, as in an electride, count as an atom's unless the density has a maximum there.", "The remaining notes are on the crystal's structure and ground state.", "Without a U, r²SCAN can turn an insulating sulfide or selenide with moments into a metal, as r²SCAN did GaV₄S₈ in our tests, though most such metals had no gap in HSE06 either.", "r²SCAN can give a metal moments that are too large, or that the real one lacks, and can choose the wrong order.", "r²SCAN puts the magnetic metals Cr, Fe and Co too low in energy beside many of their compounds, so this crystal's energy above the hull may be too high."], "structure": {"cell": {"a": 13.887, "b": 3.508, "c": 6.327, "beta": 116.1}, "sites": [["Fe", "2a", 0, 0, 0], ["Nb", "4i", 0.2554, 0, 0.3161], ["Se", "4i", 0.1026, 0, 0.4428], ["Se", "4i", 0.3627, 0, 0.0251]], "relaxed_in": "r²SCAN", "starting_structure": "a calculated one from the Alexandria database"}, "values": {"mean_charges_e": {"Fe": 0.95, "Nb": 1.34, "Se": -0.91}, "charges_of_unlike_sites_e": {"Se1": -0.86, "Se2": -0.95}, "mean_basin_volumes_Å3": {"Fe": 11.7, "Nb": 14.2, "Se": 24.5}}, "ground_state": {"method": "r²SCAN", "program": "our DFT code", "energy_above_hull_meV_per_atom": 62, "magnetic_order": "antiferromagnetic"}, "run_times": {"this_property": ["Our DFT code, r²SCAN single point with Bader charges (14 atoms, 384 k-points, spin-polarised): 2.1 min on 16 vCPUs (AMD EPYC)."]}}